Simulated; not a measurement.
{"step": "Pt(MeCp)(CH3)2* → Pt(MeCp)(CH3)* + CH3*", "abbreviations": {"MeCp": "methylcyclopentadienyl, C6H7"}, "face": "Pt(111)", "about": "Part of a network of reactions for the thermal atomic layer deposition of Pt on itself. The slab was cut from the crystal at rev-vdW-DF2's lattice (a = 3.954 Å), and is 6.8 Å thick, with its lowest 50% of atoms held. In rev-vdW-DF2's tests of this slab with Cl, CO and an adatom, a finer k-mesh than the energies' moved an energy of adsorption by up to 0.02 eV (1.5%), a wider cell (where the site was the same) by 0.03 eV (1.7%), and more held layers by 0.04 eV (2.7%), where the percentages are of those energies' mean size.", "method": "Plane-wave PAW DFT in our DFT code. rev-vdW-DF2 made the structures and vibrations, from starts that learned potentials proposed, and r²SCAN+rVV10, optB88-vdW and RPBE are single points on those structures. optB88-vdW is close kin to rev-vdW-DF2, so their agreement shows little, and RPBE has no dispersion, so it binds large fragments too weakly. A star marks what is adsorbed. Each fragment is alone in its cell on a clean face, where a film that grows is crowded and rough. Energies are electronic, with no zero-point energy unless they say so. The slab is Pt76, with its lowest 38 atoms held, in a cell of 1.29 nm² by 25 Å, with a dipole correction. Its k-mesh is 2×2 shifted for structures and 3×3 shifted for energies, which are extrapolated from a Gaussian smearing of 0.2 eV. Each energy had a search for lower electronic states. rev-vdW-DF2's also tested for a magnet, and the other methods have spin only where it found one. Wavenumbers are with the slab held still, so by the reduced mass the stretch of a bond to one of its atoms is too low, by up to about half where that atom is much the lighter. Reactants and products are each at their lowest found, and apart, from runs that aren't among those timed here. Atoms count as bonded within 1.22 times the sum of their covalent radii plus 0.1 Å, and hollows of different stacking aren't told apart.", "search": "The learned potential PET-MAD began 18 scans and 40 guesses with the bonds half made, and refined the lowest, which it also tried at 24 other places. Another learned potential climbed from 32 copies of the lowest tops. DFT tried 3 of the lowest paths, and a lower one may exist. Moves between sites and conformers are taken to be faster than the step. One calculator jumped between all these structures, which is the likely cause of any warning on its trajectory's energy.", "known_errors": ["Against 15 barriers of small molecules on Ru, Rh, Ir and NiAl, derived from measurements (three are those of functionals that match molecular beams, one of them RPBE), the mean absolute error was 0.41 eV (46% of the mean size) in rev-vdW-DF2, 0.50 (55%) in r²SCAN+rVV10, 0.35 (39%) in optB88-vdW and 0.16 (18%) in RPBE. On average rev-vdW-DF2 put the 7 from the gas 0.56 eV (77%) too low, the 5 splittings on the surface 0.29 eV (31%) too low and the 3 recombinations 0.28 eV (22%) too high. In rev-vdW-DF2, 29 differences between them of over 0.2 eV (0.87 on average) were 58% off, and 86% had the right sign. So rev-vdW-DF2 missed our pass mark (0.2 eV and 25%, with differences under 50% off and 85% right in sign). RPBE met it. Trends between faces are barely tested. No measured case had a halogen, a precursor or a large ligand, or was on Mo or a silicide.", "In all 26 whole reactions that were checked against tabulated enthalpies (of metal halides, carbonyls and RuO₄), all four methods put the way from the gaseous precursor to the film too far uphill, by a mean 1.6 to 1.9 eV a molecule (47% to 57% of the mean size). Their spread doesn't show this error, and how it's shared among the steps is unknown.", "A random 162 steps were searched again on PET-MAD alone, about three times as hard and from another seed. In rev-vdW-DF2 its top was over 0.1 eV lower (about 14% of a typical barrier) in 24, and that much higher in 11. Only 10 of the lower ones were converged saddles that lead to the products, and those were at most 0.5 eV lower.", "As a test of the program alone, VASP made r²SCAN+rVV10 single points on the same structures for 1099 steps of smaller fragments without spin. Its barriers differed from our DFT code's by a mean 0.004 eV (0.6% of their mean size), and by at most 0.03."], "outcome": "The top is a saddle that was converged on DFT's forces, with a negative curvature along its mode. DFT relaxations from its two sides gave the structures before and after it. Those could stop at 0.05 eV/Å, so either may be a shelf and no true minimum.", "top_above_the_reactants_eV": {"rev-vdW-DF2": 0.71, "r²SCAN+rVV10": 0.69, "optB88-vdW": 0.77, "RPBE": 0.9, "range": "0.21 eV, 27% of their mean size (0.08 eV without RPBE)"}, "reaction_energy_eV": {"rev-vdW-DF2": -0.27, "r²SCAN+rVV10": -0.35, "optB88-vdW": -0.26, "RPBE": -0.28, "range": "0.09 eV, 31% of their mean size (0.09 eV without RPBE)", "signs": "agree"}, "rates": {"about": "By transition-state theory, at kT/h over the highest in free energy of the top and the two sides, with no tunnelling, diffusion or count of equivalent paths. Where two fragments meet, a constant is per site, and is to be multiplied by both coverages. The adsorbate's atoms vibrate harmonically on a rigid slab, with imaginary modes and those under 50 cm⁻¹ raised to that, which understates the entropy of what is loosely bound.", "°C": [200, 300, 400], "forward": {"rev-vdW-DF2_zero_point_change_to_the_top_eV": -0.07, "rev-vdW-DF2_prefactor_over_the_top_at_300_°C_per_s": "4.9e+12", "log10_rate_constant_per_s": {"rev-vdW-DF2": [5.8, 7.1, 8.0], "r²SCAN+rVV10": [6.1, 7.3, 8.2], "optB88-vdW": [5.3, 6.6, 7.5], "RPBE": [3.8, 5.4, 6.5], "range": [2.3, 1.9, 1.7], "range_without_RPBE": [0.8, 0.7, 0.7]}}, "backward": {"rev-vdW-DF2_zero_point_change_to_the_top_eV": -0.04, "rev-vdW-DF2_prefactor_over_the_top_at_300_°C_per_s": "6.4e+11", "log10_rate_constant_per_s": {"rev-vdW-DF2": [1.7, 3.5, 4.8], "r²SCAN+rVV10": [1.1, 3.0, 4.3], "optB88-vdW": [1.2, 3.1, 4.4], "RPBE": [-0.4, 1.8, 3.3], "range": [2.1, 1.7, 1.5], "range_without_RPBE": [0.6, 0.5, 0.5]}}}, "in_rev-vdW-DF2": {"apart": {"Pt(MeCp)(CH3)2*": "Pt to 3 Pt; C to 1 Pt (×4)", "Pt(MeCp)(CH3)*": "Pt to 3 Pt; C to 1 Pt (×4)", "CH3*": "C to 1 Pt"}, "along_the_path": {"before": {"eV_against_the_top_on_the_structures_mesh": -0.71, "parting_Pt1–C6_Å": 2.08, "bonded": "Pt to 3 Pt; C to 1 Pt (×4)"}, "top": {"eV_against_the_top_on_the_structures_mesh": 0.0, "parting_Pt1–C6_Å": 2.19, "bonded": "Pt to 3 Pt; C to 1 Pt (×5)"}, "after": {"eV_against_the_top_on_the_structures_mesh": -0.29, "parting_Pt1–C6_Å": 2.84, "bonded": "Pt to 3 Pt; C to 1 Pt (×5)"}}, "at_the_top": {"bonds_to_the_slab_Å": {"Pt1–Pt(s)": [2.51, 2.67, 2.99], "C6–Pt(s)": [2.45], "C14–Pt(s)": [2.24], "C15–Pt(s)": [2.21], "C17–Pt(s)": [2.1], "C19–Pt(s)": [2.13]}, "own_bonds_Å": {"Pt1–C2": 2.07, "Pt1–C6": 2.19, "C10–C14": 1.5, "C14–C15": 1.44, "C15–C17": 1.48, "C17–C19": 1.51, "Pt1–C21": 2.07, "C14–C21": 1.51, "C19–C21": 1.51}, "bader_charge_e": 0.26, "bader_charges_e": {"Pt1": 0.29, "C2": -0.1, "C6": -0.19, "C10": 0.03, "C14": -0.03, "C15": -0.07, "C17": -0.04, "C19": -0.05, "C21": -0.04}, "work_function_eV": {"clean": 5.95, "with_it": 4.5}, "d_band_centre_of_the_bonded_atoms_when_clean_eV": -2.18, "largest_move_of_a_slab_atom_Å": 0.26, "wavenumbers_cm-1": "259i 37 81 89 107 115 126 136 151 162 195 224 233 250 325 355 367 423 430 505 531 579 616 639 701 737 762 786 839 853 881 904 913 948 976 987 1000 1009 1108 1125 1181 1189 1210 1224 1271 1323 1354 1362 1366 1389 1393 1414 1431 2764 2887 2911 2918 2965 2982 2983 3012 3014 3020 3026 3038 3064", "structure_Å": "Pt1 0.00 0.00 2.07; C2 1.35 -0.79 3.42; H3 1.83 -1.66 2.96; H4 2.10 -0.01 3.62; H5 0.84 -1.08 4.35; C6 0.01 2.14 2.52; H7 1.01 2.58 2.63; H8 -0.76 2.89 2.30; H9 -0.31 1.67 3.49; C10 -0.78 -3.59 3.09; H11 0.27 -3.46 2.79; H12 -0.83 -3.47 4.19; H13 -1.07 -4.62 2.84; C14 -1.68 -2.59 2.45; C15 -3.06 -2.86 2.15; H16 -3.53 -3.82 2.37; C17 -3.85 -1.61 2.05; H18 -4.77 -1.54 2.65; C19 -2.84 -0.50 2.21; H20 -3.20 0.42 2.70; C21 -1.59 -1.13 2.78; H22 -1.50 -1.00 3.88; Pt(s) -2.34 0.04 0.20; Pt(s) 0.31 -1.26 -0.08; Pt(s) -0.06 1.80 0.09; Pt(s) -1.95 -2.86 0.24; Pt(s) -4.55 -1.63 0.08"}}, "doubts": ["Some of these results are doubtful; see the notes after them."], "notes_on_the_results": {"doubts": ["Pt(MeCp)(CH3)2* has a ring that lies on the slab, and holds its Pt by only one carbon, so it's well on the way to splitting.", "Pt(MeCp)(CH3)* has a ring that lies on the slab, and holds its Pt by only one carbon, so it's well on the way to splitting."]}, "run_times": ["a search for a fragment's poses with the learned potential PET-MAD (98 atoms): 960 s on 16 vCPUs (Intel Xeon).", "a search for a step's saddles with the learned potential PET-MAD (98 atoms): 2,673 s on 16 vCPUs (Intel Xeon).", "rev-vdW-DF2 search for a saddle and its ends in our DFT code, with the learned potential PET-MAD choosing the steps, 2 runs (98 atoms): 1,574 to 5,851 s each on 16 vCPUs (AMD EPYC, Intel Xeon).", "rev-vdW-DF2 relaxation of a slab in our DFT code (76 atoms): 85 s on 16 vCPUs (Intel Xeon).", "rev-vdW-DF2 single point on a slab in our DFT code, with a search for lower electronic states, 3 runs (76 to 98 atoms): 26 to 1,173 s each on 16 vCPUs (AMD EPYC, Intel Xeon).", "r²SCAN+rVV10 single point on a slab in our DFT code, with a search for lower electronic states, 2 runs (76 to 98 atoms): 201 to 236 s each on 16 vCPUs (AMD EPYC).", "optB88-vdW single point on a slab in our DFT code, with a search for lower electronic states, 2 runs (76 to 98 atoms): 94 to 106 s each on 16 vCPUs (AMD EPYC).", "RPBE single point on a slab in our DFT code, with a search for lower electronic states, 2 runs (76 to 98 atoms): 88 to 133 s each on 16 vCPUs (Intel Xeon).", "searches for saddles and their ends with a learned potential, and not DFT (98 atoms): 22 s on one shared H100.", "rev-vdW-DF2 force constants of an adsorbate by finite differences in our DFT code, 4 runs (98 atoms): 781 to 1,276 s each on 16 vCPUs (AMD EPYC, Intel Xeon)."]}